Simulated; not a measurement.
{"step": "Al(acac)(CH3)* → Al(acac)* + CH3*", "abbreviations": {"acac": "acetylacetonate, C5H7O2"}, "face": "Ni(111)", "about": "Part of a network of reactions for the thermal atomic layer deposition of Ni on itself. The slab was cut from the crystal at rev-vdW-DF2's lattice (a = 3.497 Å), and is 6.1 Å thick, with its lowest 50% of atoms held. It's a magnet in rev-vdW-DF2, with up to 0.7 μB on an atom, and the learned potentials that proposed its structures take no spin. In rev-vdW-DF2's tests of this slab with Cl, CO and an adatom, a finer k-mesh than the energies' moved an energy of adsorption by up to 0.01 eV (0.8%), a wider cell (where the site was the same) by 0.007 eV (0.4%), and more held layers by 0.01 eV (0.6%), where the percentages are of those energies' mean size. r²SCAN+rVV10 makes the clean slab a stronger magnet than rev-vdW-DF2 does (0.81 μB an atom against 0.65), and can stand apart on it: counted from CH₄ and H₂, it puts a C atom 0.48 eV higher, against at most 0.13 on the pure metals without spin.", "method": "Plane-wave PAW DFT in our DFT code. rev-vdW-DF2 made the structures and vibrations, from starts that learned potentials proposed, and r²SCAN+rVV10, optB88-vdW and RPBE are single points on those structures. optB88-vdW is close kin to rev-vdW-DF2, so their agreement shows little, and RPBE has no dispersion, so it binds large fragments too weakly. A star marks what is adsorbed. Each fragment is alone in its cell on a clean face, where a film that grows is crowded and rough. Energies are electronic, with no zero-point energy unless they say so. The slab is Ni64, with its lowest 32 atoms held, in a cell of 0.85 nm² by 22.5 Å, with a dipole correction. Its k-mesh is 2×2 shifted for structures and 3×3 shifted for energies, which are extrapolated from a Gaussian smearing of 0.2 eV. Each energy had a search for lower electronic states. rev-vdW-DF2's also tested for a magnet, and the other methods have spin only where it found one. Wavenumbers are with the slab held still, so by the reduced mass the stretch of a bond to one of its atoms is too low, by up to about half where that atom is much the lighter. Reactants and products are each at their lowest found, and apart, from runs that aren't among those timed here. Atoms count as bonded within 1.22 times the sum of their covalent radii plus 0.1 Å, and hollows of different stacking aren't told apart.", "search": "The learned potential PET-MAD began 18 scans and 40 guesses with the bonds half made, and refined the lowest, which it also tried at 24 other places. Another learned potential climbed from 32 copies of the lowest tops. DFT tried 2 of the lowest paths, and a lower one may exist. Moves between sites and conformers are taken to be faster than the step. One calculator jumped between all these structures, which is the likely cause of any warning on its trajectory's energy.", "known_errors": ["Against 15 barriers of small molecules on Ru, Rh, Ir and NiAl, derived from measurements (three are those of functionals that match molecular beams, one of them RPBE), the mean absolute error was 0.41 eV (46% of the mean size) in rev-vdW-DF2, 0.50 (55%) in r²SCAN+rVV10, 0.35 (39%) in optB88-vdW and 0.16 (18%) in RPBE. On average rev-vdW-DF2 put the 7 from the gas 0.56 eV (77%) too low, the 5 splittings on the surface 0.29 eV (31%) too low and the 3 recombinations 0.28 eV (22%) too high. In rev-vdW-DF2, 29 differences between them of over 0.2 eV (0.87 on average) were 58% off, and 86% had the right sign. So rev-vdW-DF2 missed our pass mark (0.2 eV and 25%, with differences under 50% off and 85% right in sign). RPBE met it. Trends between faces are barely tested. No measured case had a halogen, a precursor or a large ligand, or was on Mo or a silicide.", "In all 26 whole reactions that were checked against tabulated enthalpies (of metal halides, carbonyls and RuO₄), all four methods put the way from the gaseous precursor to the film too far uphill, by a mean 1.6 to 1.9 eV a molecule (47% to 57% of the mean size). Their spread doesn't show this error, and how it's shared among the steps is unknown.", "A random 162 steps were searched again on PET-MAD alone, about three times as hard and from another seed. In rev-vdW-DF2 its top was over 0.1 eV lower (about 14% of a typical barrier) in 24, and that much higher in 11. Only 10 of the lower ones were converged saddles that lead to the products, and those were at most 0.5 eV lower.", "As a test of the program alone, VASP made r²SCAN+rVV10 single points on the same structures for 1099 steps of smaller fragments without spin. Its barriers differed from our DFT code's by a mean 0.004 eV (0.6% of their mean size), and by at most 0.03."], "outcome": "The top is a saddle that was converged on DFT's forces, with a negative curvature along its mode. DFT relaxations from its two sides gave the structures before and after it. Those could stop at 0.05 eV/Å, so either may be a shelf and no true minimum.", "top_above_the_reactants_eV": {"rev-vdW-DF2": 0.9, "r²SCAN+rVV10": 1.02, "optB88-vdW": 0.94, "RPBE": 0.95, "range": "0.12 eV, 13% of their mean size (0.12 eV without RPBE)"}, "reaction_energy_eV": {"rev-vdW-DF2": 0.05, "r²SCAN+rVV10": 0.26, "optB88-vdW": 0.08, "RPBE": -0.65, "range": "0.91 eV, 350% of their mean size (0.21 eV without RPBE)", "signs": "differ, but only by RPBE's"}, "rates": {"about": "By transition-state theory, at kT/h over the highest in free energy of the top and the two sides, with no tunnelling, diffusion or count of equivalent paths. Where two fragments meet, a constant is per site, and is to be multiplied by both coverages. The adsorbate's atoms vibrate harmonically on a rigid slab, with imaginary modes and those under 50 cm⁻¹ raised to that, which understates the entropy of what is loosely bound.", "°C": [200, 300, 400], "forward": {"rev-vdW-DF2_zero_point_change_to_the_top_eV": -0.03, "rev-vdW-DF2_prefactor_over_the_top_at_300_°C_per_s": "1.6e+12", "log10_rate_constant_per_s": {"rev-vdW-DF2": [2.9, 4.6, 5.7], "r²SCAN+rVV10": [1.7, 3.5, 4.8], "optB88-vdW": [2.5, 4.2, 5.4], "RPBE": [2.4, 4.1, 5.3], "range": [1.2, 1.1, 0.9], "range_without_RPBE": [1.2, 1.1, 0.9]}}, "backward": {"rev-vdW-DF2_zero_point_change_to_the_top_eV": -0.03, "rev-vdW-DF2_prefactor_over_the_top_at_300_°C_per_s": "1.7e+11", "log10_rate_constant_per_s": {"rev-vdW-DF2": [2.5, 4.0, 5.1], "r²SCAN+rVV10": [3.5, 4.9, 5.8], "optB88-vdW": [2.5, 4.0, 5.1], "RPBE": [-5.6, -2.6, -0.6], "range": [9.1, 7.5, 6.4], "range_without_RPBE": [1.0, 0.9, 0.7]}}}, "in_rev-vdW-DF2": {"apart": {"Al(acac)(CH3)*": "Al to 3 Ni; C to 1 Ni (×3); O to 1 Ni (×2)", "Al(acac)*": "Al to 3 Ni", "CH3*": "C to 3 Ni"}, "along_the_path": {"before": {"eV_against_the_top_on_the_structures_mesh": -0.87, "parting_Al1–C2_Å": 1.96, "bonded": "Al to 3 Ni; C to 1 Ni (×3); O to 1 Ni"}, "top": {"eV_against_the_top_on_the_structures_mesh": 0.0, "parting_Al1–C2_Å": 2.69, "bonded": "Al to 3 Ni; C to 1 Ni (×3); O to 1 Ni"}, "after": {"eV_against_the_top_on_the_structures_mesh": -0.03, "parting_Al1–C2_Å": 3.12, "bonded": "Al to 4 Ni; C to 2 Ni; H to 1 Ni; C to 1 Ni (×2); O to 1 Ni"}}, "at_the_top": {"bonds_to_the_slab_Å": {"Al1–Ni(s)": [2.29, 2.37, 2.4], "C2–Ni(s)": [2.01], "C10–Ni(s)": [2.03], "O11–Ni(s)": [2.11], "C12–Ni(s)": [2.18]}, "own_bonds_Å": {"C6–C10": 1.52, "Al1–O11": 1.84, "C10–O11": 1.4, "C10–C12": 1.48, "C12–C14": 1.42, "C14–C15": 1.5, "Al1–O19": 1.8, "C14–O19": 1.32}, "bader_charge_e": 0.37, "bader_charges_e": {"Al1": 2.12, "C2": -0.33, "C6": 0.03, "C10": 0.42, "O11": -1.23, "C12": -0.14, "C14": 0.64, "C15": 0.02, "O19": -1.31}, "work_function_eV": {"clean": 5.33, "with_it": 4.04}, "d_band_centre_of_the_bonded_atoms_when_clean_eV": -1.46, "moment_of_the_cell_μB": {"clean": 41.45, "with_it": 39.61}, "largest_move_of_a_slab_atom_Å": 0.26, "wavenumbers_cm-1": "139i 67 88 100 111 119 150 167 182 210 230 237 253 269 315 330 386 400 407 460 511 587 626 639 672 687 804 826 886 948 990 993 1001 1060 1169 1190 1224 1318 1328 1334 1346 1393 1395 1406 1408 1415 1440 2534 2873 2889 2929 2951 2979 2984 3008 3018 3033", "structure_Å": "Al1 0.00 0.00 1.84; C2 0.68 2.60 2.00; H3 1.42 2.03 2.60; H4 1.20 3.61 1.92; H5 -0.20 2.82 2.61; C6 3.17 -2.28 2.96; H7 4.05 -1.68 2.68; H8 3.43 -3.35 2.90; H9 2.89 -2.03 4.00; C10 1.99 -1.96 2.05; O11 1.73 -0.58 2.03; C12 0.78 -2.79 2.23; H13 0.97 -3.86 2.35; C14 -0.41 -2.35 2.86; C15 -1.42 -3.32 3.38; H16 -2.42 -3.04 3.02; H17 -1.43 -3.25 4.48; H18 -1.19 -4.35 3.08; O19 -0.69 -1.08 3.10; Ni(s) -1.18 -0.41 -0.08; Ni(s) 0.11 1.77 0.26; Ni(s) 1.43 -0.40 -0.05; Ni(s) 2.56 -2.51 0.18; Ni(s) 0.07 -2.58 0.18"}}, "run_times": ["a search for a fragment's poses with the learned potential PET-MAD (83 atoms): 637 s on 16 vCPUs (AMD EPYC).", "a search for a step's saddles with the learned potential PET-MAD (83 atoms): 1,425 s on 16 vCPUs (Intel Xeon).", "rev-vdW-DF2 search for a saddle and its ends in our DFT code, with the learned potential PET-MAD choosing the steps (83 atoms): 3,447 s on 16 vCPUs (Intel Xeon).", "rev-vdW-DF2 relaxation of a slab in our DFT code (64 atoms): 78 s on 16 vCPUs (AMD EPYC).", "rev-vdW-DF2 single point on a slab in our DFT code, with a search for lower electronic states, 3 runs (64 to 83 atoms): 145 to 206 s each on 16 vCPUs (AMD EPYC, Intel Xeon).", "r²SCAN+rVV10 single point on a slab in our DFT code, with a search for lower electronic states, 2 runs (64 to 83 atoms): 422 to 550 s each on 16 vCPUs (AMD EPYC, Intel Xeon).", "optB88-vdW single point on a slab in our DFT code, with a search for lower electronic states, 2 runs (64 to 83 atoms): 158 to 403 s each on 16 vCPUs (AMD EPYC, Intel Xeon).", "RPBE single point on a slab in our DFT code, with a search for lower electronic states, 2 runs (64 to 83 atoms): 122 to 316 s each on 16 vCPUs (AMD EPYC, Intel Xeon).", "searches for saddles and their ends with a learned potential, and not DFT (83 atoms): 50 s on one shared H100.", "rev-vdW-DF2 force constants of an adsorbate by finite differences in our DFT code, 4 runs (83 atoms): 617 to 1,026 s each on 16 vCPUs (AMD EPYC, Intel Xeon)."]}